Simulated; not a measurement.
{"series": "Loss of X from GaBrX2 as a radical, in the gas", "what_changes": "the ligand X", "about": "These values are gathered from the members' own records, and the series may have further members that aren't given here. A pair of members is compared in the methods that have both. The methods disagree on it if two put it in opposite orders, each by more than any stated margin, and it's otherwise too close to tell if one is within that margin. Signs are counted likewise. A percentage is null where the mean size is within the margin. Agreement between methods doesn't show that they're right.", "quantities": [{"quantity": "the reaction's enthalpy at 298 K, in kJ/mol", "methods_and_checks": ["Single points, in Gaussian bases, on PBE0-D3(BJ) structures, with shared vibrational and spin–orbit terms. CCSD(T) is in a triple-zeta basis, with MP2's correction to quadruple zeta. A member may never have been made. The check that follows covers only the members that are marked as within it. On 36 measured main-group bond enthalpies (nearly all to H, halogens or alkyls, and none of them to Ga or In), ωB97M-V is off by a mean of 10 kJ/mol (3.1%), and passes the marks that were set beforehand."], "members": [{"member": "GaH2Br (X = H)", "ωB97M-V": 324.5, "PBE0-D3(BJ)": 310.9, "r²SCAN-D4": 313.5, "ωB97M(2)": 327.6, "CCSD(T)": 330.7}, {"member": "GaMe2Br (X = Me)", "ωB97M-V": 310.8, "PBE0-D3(BJ)": 301.0, "r²SCAN-D4": 285.6, "ωB97M(2)": 316.5, "CCSD(T)": 314.3}, {"member": "GaCl2Br (X = Cl)", "ωB97M-V": 396.1, "PBE0-D3(BJ)": 391.0, "r²SCAN-D4": 392.3, "ωB97M(2)": 400.3, "CCSD(T)": 399.5}], "agreement": {"margin": 4.0, "all methods": {"on_each_member's_sign": {"agree": 3, "disagree": 0}, "on_each_pair's_order": {"agree": 3, "disagree": 0}}, "PBE0-D3(BJ) against ωB97M-V": {"on_each_member's_sign": {"agree": 3, "disagree": 0}, "on_each_pair's_order": {"agree": 3, "disagree": 0}, "mean_difference": -9.5, "mean_absolute_difference_as_percent_of_the_mean_size": 2.8, "mean_absolute_difference_in_changes_between_members_as_percent_of_their_mean_size": 10.0}, "r²SCAN-D4 against ωB97M-V": {"on_each_member's_sign": {"agree": 3, "disagree": 0}, "on_each_pair's_order": {"agree": 3, "disagree": 0}, "mean_difference": -13.3, "mean_absolute_difference_as_percent_of_the_mean_size": 3.9, "mean_absolute_difference_in_changes_between_members_as_percent_of_their_mean_size": 25.1}, "ωB97M(2) against ωB97M-V": {"on_each_member's_sign": {"agree": 3, "disagree": 0}, "on_each_pair's_order": {"agree": 3, "disagree": 0}, "mean_difference": 4.33, "mean_absolute_difference_as_percent_of_the_mean_size": 1.3, "mean_absolute_difference_in_changes_between_members_as_percent_of_their_mean_size": 3.0}, "CCSD(T) against ωB97M-V": {"on_each_member's_sign": {"agree": 3, "disagree": 0}, "on_each_pair's_order": {"agree": 3, "disagree": 0}, "mean_difference": 4.37, "mean_absolute_difference_as_percent_of_the_mean_size": 1.3, "mean_absolute_difference_in_changes_between_members_as_percent_of_their_mean_size": 3.3}}}, {"quantity": "the length of the bond that breaks, in Å", "methods_and_checks": ["Relaxed in PBE0-D3(BJ), in the DFT code. On 33 measured gas-phase bond lengths, PBE0-D3(BJ) is off by a mean of 0.009 Å (0.5%), and passes the marks that were set beforehand."], "members": [{"member": "GaH2Br (X = H)", "PBE0-D3(BJ)": 1.541}, {"member": "GaMe2Br (X = Me)", "PBE0-D3(BJ)": 1.944}, {"member": "GaCl2Br (X = Cl)", "PBE0-D3(BJ)": 2.106}]}]}